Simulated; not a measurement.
{"fragment": "CH2NC", "formula": "C2H2N", "face": "ScSi(010)", "about": "Part of a network of reactions for the thermal atomic layer deposition of ScSi on itself. The slab was cut from the crystal at rev-vdW-DF2's lattice (a = 3.975, b = 9.870, c = 3.658 Å), and is 7.6 Å thick, with its lowest 50% of atoms held and Sc and Si outermost. In rev-vdW-DF2 it had the lowest surface energy of 26 endings of 9 low-index faces that aren't polar, each in its smallest cell, at chemical potentials midway between those of the film's equilibria with its two neighbouring solids. In rev-vdW-DF2's tests of this slab with Cl, CO and an adatom, a finer k-mesh than the energies' moved an energy of adsorption by up to 0.01 eV (0.6%), a wider cell (where the site was the same) by 0.007 eV (0.3%), and more held layers by 0.02 eV (1.1%), where the percentages are of those energies' mean size. Its low work function can bring the program's warning of density in the vacuum, but 7.5 Å more vacuum moved the energies of HN(CH₃)₂, CH₃ and Br by at most 0.001 eV (0.1% of their binding).", "method": "Plane-wave PAW DFT. rev-vdW-DF2 made the structures and vibrations, from starts that learned potentials proposed, and r²SCAN+rVV10, optB88-vdW and RPBE are single points on those structures. optB88-vdW is close kin to rev-vdW-DF2, so their agreement shows little, and RPBE has no dispersion, so it binds large fragments too weakly. A star marks what is adsorbed. Each fragment is alone in its cell on a clean face, where a film that grows is crowded and rough. Energies are electronic, with no zero-point energy unless they say so. The slab is Sc32Si32, with its lowest 32 atoms held, in a cell of 1.16 nm² by 25 Å, with a dipole correction. Its k-mesh is 2×2 shifted for structures and 3×3 for energies, which are extrapolated from a Gaussian smearing of 0.2 eV. Each energy had a search for lower electronic states. rev-vdW-DF2's also tested for a magnet, and the other methods have spin only where it found one. Free molecules and solids were relaxed in rev-vdW-DF2 too, in cells and meshes of their own, and each method has one cutoff for them and the slab. Atoms count as bonded within 1.22 times the sum of their covalent radii plus 0.1 Å, and hollows of different stacking aren't told apart. Wavenumbers are with the slab held still, so by the reduced mass the stretch of a bond to one of its atoms is too low, by up to about half where that atom is much the lighter.", "search": "The learned potential PET-MAD relaxed 112 starts, which were made by docking it at random sites. It then tried 64 changes to the lowest. Another learned potential relaxed 144 more starts. DFT relaxed 5 of the proposed structures.", "known_errors": ["Against 9 binding energies of H, O and small molecules on Ru, Rh and Ir, derived from measurements, the mean absolute error was 0.33 eV (29% of the mean size) in rev-vdW-DF2, 0.49 (43%) in r²SCAN+rVV10, 0.33 (29%) in optB88-vdW and 0.29 (25%) in RPBE. In rev-vdW-DF2, all of them were too strong. RPBE's error is mostly that of NH₃ and two alkanes, which it binds too weakly or not at all. In rev-vdW-DF2, 7 differences between them of over 0.2 eV (0.61 on average) were 25% off, and 100% had the right sign. So rev-vdW-DF2 missed our pass mark (0.2 eV and 25%, with differences under 50% off and 85% right in sign). Trends between faces are barely tested. No measured case had a halogen, a precursor or a large ligand, or was on Mo or a compound.", "A random 75 early fragments were searched again, about three times as hard and from another seed. In rev-vdW-DF2 that found a state over 0.1 eV lower (3% of a mean formation energy) in 6 of them, by at most 0.8 eV. The larger ones among them had had about 50 to 65 starts on PET-MAD, where later ones have 112."], "first_starts_that_became_something_else_on_PET-MAD": {"cyclo[CCH2N]*": 2}, "formation_energy_eV": {"reaction": "2 CH4(g) + NH3(g) → CH2NC* + 4.5 H2(g)", "rev-vdW-DF2": 2.89, "r²SCAN+rVV10": 3.34, "optB88-vdW": 2.75, "RPBE": 3.84, "range": "1.09 eV, 34% of their mean size (0.59 eV without RPBE)", "signs": "agree"}, "in_rev-vdW-DF2": {"bonded": "C to 4 Sc and 1 Si; N to 2 Sc; C to 1 Sc", "bonds_to_the_slab_Å": {"C1–Si(s)": [1.88], "C1–Sc(s)": [2.39, 2.59, 2.61, 2.78], "N2–Sc(s)": [2.23, 2.32], "C3–Sc(s)": [2.44]}, "own_bonds_Å": {"C1–N2": 1.41, "N2–C3": 1.38, "C3–H4": 1.09, "C3–H5": 1.1}, "bader_charge_e": -2.16, "bader_charges_e": {"C1": -1.06, "N2": -1.26, "C3": 0.14, "H4": 0.01, "H5": 0.01}, "work_function_eV": {"clean": 2.93, "with_it": 3.27}, "d_band_centre_of_the_bonded_atoms_when_clean_eV": 1.38, "largest_move_of_a_slab_atom_Å": 0.52, "wavenumbers_cm-1": "143 180 206 263 391 424 593 620 692 943 1139 1228 1417 2978 3095", "poses_and_their_eV_above_it_on_the_structures_mesh": [["C to 4 Sc and 1 Si; N to 2 Sc; C to 1 Sc", 0.0], ["C to 2 Sc; N to 1 Sc; C to 1 Sc", 0.13], ["C to 2 Sc and 1 Si; N to 1 Sc; C to 2 Sc", 0.19], ["C to 2 Sc and 1 Si; N to 1 Sc; C to 1 Sc", 0.22], ["C to 1 Sc (×2)", 0.41]], "structure_Å": "C1 0.00 0.00 0.93; N2 0.76 -0.99 1.57; C3 1.71 -0.63 2.50; H4 2.18 -1.45 3.05; H5 1.59 0.33 3.01; Si(s) 0.02 -0.21 -0.94; Sc(s) 2.48 -0.23 0.21; Sc(s) -2.46 -0.23 0.07; Sc(s) 0.28 -2.65 0.16; Sc(s) -0.15 2.24 0.12"}, "run_times": ["a search for a fragment's poses with the learned potential PET-MAD (69 atoms): 244 s on 16 vCPUs (AMD EPYC).", "relaxations with a learned potential, and not DFT (69 atoms): 11 s on one shared H100.", "rev-vdW-DF2 relaxation of a slab, 6 runs (64 to 69 atoms): 42 to 145 s each on 16 vCPUs (AMD EPYC, Intel Xeon).", "rev-vdW-DF2 single point on a slab, with a search for lower electronic states, 3 runs (64 to 69 atoms): 26 to 250 s each on 16 vCPUs (AMD EPYC, Intel Xeon).", "r²SCAN+rVV10 single point on a slab, with a search for lower electronic states, 2 runs (64 to 69 atoms): 99 to 330 s each on 16 vCPUs (AMD EPYC, Intel Xeon).", "optB88-vdW single point on a slab, with a search for lower electronic states, 2 runs (64 to 69 atoms): 34 to 91 s each on 16 vCPUs (AMD EPYC, Intel Xeon).", "RPBE single point on a slab, with a search for lower electronic states, 2 runs (64 to 69 atoms): 22 to 48 s each on 16 vCPUs (AMD EPYC, Intel Xeon).", "rev-vdW-DF2 force constants of an adsorbate by finite differences in the DFT code (69 atoms): 687 s on 16 vCPUs (Intel Xeon)."]}